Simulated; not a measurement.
{"formula": "LiAcOTe", "space_group": "P4/nmm", "property": "orbital make-up of the electronic states", "method": {"name": "r²SCAN, with Löwdin's projections of the states", "program": "our DFT code", "known_error": "In our tests on 61 crystals, our DFT code and VASP agreed within 0.05 eV on a centre and 1 point on a share nine times in ten, but another choice of orbitals often changes a share by 10 to 60% of itself, and typically moves a centre by 0.1 eV, or by 0.3 for an early metal's d and 0.7 for a metal's p."}, "notes": ["Our DFT code projects the states on free atoms' orbitals, made orthogonal by Löwdin's method, and our own script averages over energy, so counts and shares are approximate.", "A shell's centre is the mean energy of the middle 80% of its filled states, over all its element's atoms, and its marks are the means around their 10% and 90% points. Its count includes its share of the bonds, so a formally empty shell has one too.", "What a shell has below the lowest energy that is counted, as in the 2s bands of N, O and F, is left out, so its count can be short.", "Energies are from the valence-band top, and states are counted down to −12 eV, or −17 for Te 5s. A shell may have gaps between its marks, so its centre is a mean and needn't be a level. Weight in a distant band can pull a mark far out, and the centre too.", "The shares of the highest filled and the lowest empty state are means over any states that are degenerate with them. Those within 0.3 eV can differ, since a flatter band nearby can outweigh that state.", "The d shell of Ac is wide enough to take in part of the neighbours' states, so its weight in the filled states can be too high.", "The f shell of Ac is empty in the free atom, so its count is mixed in from other states, and its weight in the filled states depends much on the projection.", "These states are calculated without spin–orbit coupling, which would split Te 5p.", "The remaining notes are on the crystal's structure and ground state.", "The gap in r²SCAN is typically 20 to 30% too narrow, by our tests.", "With spin–orbit coupling a gap in r²SCAN is usually too narrow, so it needn't be nearer the real one than the gap without."], "caution": "Some of these results are doubtful; see the notes after them.", "values": {"filled_shells": {"Ac 6d": {"electrons_per_atom": 1.3, "centre_eV": -2.75, "lower_mark_eV": -5.9, "upper_mark_eV": -1.3}, "Ac 5f": {"electrons_per_atom": 0.4, "centre_eV": -2.22, "lower_mark_eV": -5.8, "upper_mark_eV": -0.8}, "O 2p": {"electrons_per_atom": 4.6, "centre_eV": -2.61, "lower_mark_eV": -3.4, "upper_mark_eV": -1.6}, "Te 5s": {"electrons_per_atom": 1.7, "centre_eV": -9.85, "lower_mark_eV": -10.1, "upper_mark_eV": -9.5}, "Te 5p": {"electrons_per_atom": 4.9, "centre_eV": -1.37, "lower_mark_eV": -2.6, "upper_mark_eV": -0.5}}, "shares_within_0.3_eV_of_the_valence_band_top_percent": {"Te 5p": 86, "O 2p": 4, "Ac 6d": 4, "Ac 5f": 3, "the rest": 2}, "shares_within_0.3_eV_of_the_conduction_band_bottom_percent": {"Ac 6d": 49, "O 2p": 5, "Te 5s": 2, "Ac 5f": 2, "Te 5p": 1, "the rest": 41}, "shares_of_the_highest_filled_state_percent": {"Te 5p": 87, "O 2p": 7, "Ac 6d": 3, "Ac 5f": 1, "the rest": 2}, "shares_of_the_lowest_empty_state_percent": {"Ac 6d": 34, "O 2p": 4, "Te 5s": 3, "the rest": 59}}, "structure": {"origin_choice": 2, "cell": {"a": 4.345, "c": 9.855}, "sites": [["Li", "2a", 0.75, 0.25, 0], ["Ac", "2c", 0.25, 0.25, 0.3757], ["O", "2b", 0.75, 0.25, 0.5], ["Te", "2c", 0.25, 0.25, 0.8257]], "relaxed_in": "r²SCAN", "starting_structure": "a calculated one from the Alexandria database"}, "ground_state": {"method": "r²SCAN", "program": "our DFT code", "energy_above_hull_meV_per_atom": 0, "magnetic_order": "none"}, "notes_on_the_results": {"notes": ["The rest of the states lies in shells that aren't named, such as most elements' outer s, or in no orbital, as between the atoms. At the conduction-band bottom it is so large that the named shells are a poor description. Most metals' empty p shells aren't projected on, so their neighbours' counts and shares take in part of that weight."]}, "run_times": {"this_property": ["Our DFT code, r²SCAN single point with density of states (8 atoms, 108 k-points, 1,014-point k-mesh for the density of states): 26 s on 16 vCPUs (Intel Xeon)."]}}